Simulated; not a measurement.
{"formula": "CsAgSiF6", "space_group": "P312", "property": "elastic stiffness", "method": {"name": "r²SCAN, from the stresses under small strains with the atoms relaxed, at 0 K", "program": "dft", "known_error": "In our tests of r²SCAN on semiconductors and insulators without moments, the bulk modulus was typically 6% from the measured one (167 crystals), and the shear modulus 4%, mostly too high (57)."}, "notes": ["The remaining notes are on the crystal's structure and ground state.", "r²SCAN puts Cu's and Ag's filled d levels too high, so such a compound's gap is typically 1 to 2 eV too narrow, and can close."], "caution": "Some of these results are doubtful; see the notes after them.", "values": {"bulk_modulus_GPa": null, "shear_modulus_GPa": null, "young_modulus_GPa": null, "poisson_ratio": null, "elastically_stable": null, "elastic_constants_GPa": null, "density_g_per_cm3": 3.71}, "structure": {"cell": {"a": 5.805, "c": 5.875}, "sites": [["Cs", "1a", 0, 0, 0], ["Ag", "1d", "1/3", "2/3", 0.5], ["Si", "1f", "2/3", "1/3", 0.5], ["F", "6l", 0.4298, 0.0923, 0.6669]], "relaxed_in": "r²SCAN", "starting_structure": "a calculated one from the Alexandria database"}, "ground_state": {"method": "r²SCAN", "program": "dft", "energy_above_hull_meV_per_atom": 27, "magnetic_order": "none"}, "notes_on_the_results": {"notes": ["A strain of about 1% moves atoms by up to 0.24 Å, too far for the stresses to be taken as linear in it, so there are no reliable elastic constants. The crystal is very soft along that motion, or unstable. Atoms of the site Ag move furthest, one of them roughly along c, under the strain ε₁ = −0.8%, ε₂ = −0.2%, ε₄ = +0.7%, ε₅ = −1.3%, ε₆ = +0.9% (x along a and y in the plane of a and b).", "A linear fit to the stresses all the same gives, in GPa, C₁₁ = 29.1, C₁₂ = 21.6, C₁₃ = 11.6, C₃₃ = 25.5, C₄₄ = 10.3, C₁₅ = −3.7 (atoms relaxed under strains of about 1%, x along a and y in the plane of a and b). By those the crystal would be mechanically unstable, but such a fit can't show that it is. These numbers may be far off, and don't count as results.", "The remaining notes are on the crystal's structure and ground state.", "The crystal's relaxation began in space group C2 with 9 atoms in the primitive cell, and ended within 0.03 Å of the higher symmetry of space group P312."]}, "run_times": {"this_property": ["r²SCAN relaxation in a fixed cell for the elastic constants, 8 runs (9 atoms, 5×5×5 k-mesh): from 13 s (3 steps) to 49 s (8 steps) on 16 vCPUs (Intel Xeon), summing to 3.3 min."]}}